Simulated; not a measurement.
{"formula": "TiMnNiGa", "space_group": "F-43m", "property": "Bader charges", "method": {"name": "r²SCAN, with Bader's analysis of the density", "program": "our DFT code", "known_error": "In our tests on over 100 crystals, our DFT code's and VASP's mean charges of an element differed by 0.01 e in the median, and by about 0.3 e at most, in perchlorates, where our DFT code's match a calculation with all the electrons."}, "notes": ["A Bader charge is not an oxidation state: in a salt it's usually smaller, and in an alloy it also counts how the atoms share the space.", "Our own script averages the atoms' charges, and gives any maximum of the density on a bond between two like atoms of a non-metal or metalloid to those atoms.", "Electrons between the atoms, as in an electride, count as an atom's unless the density has a maximum there.", "The remaining notes are on the crystal's structure and ground state.", "r²SCAN can give a metal moments that are too large, or that the real one lacks, and can choose the wrong order."], "caution": "The crystal's structure or ground state is in some doubt; see the notes after the results.", "structure": {"cell": {"a": 5.968}, "sites": [["Ti", "4a", 0, 0, 0], ["Mn", "4c", 0.25, 0.25, 0.25], ["Ni", "4d", 0.75, 0.75, 0.75], ["Ga", "4b", 0.5, 0.5, 0.5]], "relaxed_in": "r²SCAN", "starting_structure": "a calculated one from the Open Quantum Materials Database"}, "values": {"mean_charges_e": {"Ti": 1.24, "Mn": -0.08, "Ni": -0.8, "Ga": -0.36}, "mean_basin_volumes_Å3": {"Ti": 10.2, "Mn": 13.4, "Ni": 14.6, "Ga": 15.0}}, "ground_state": {"method": "r²SCAN", "program": "our DFT code", "energy_above_hull_meV_per_atom": 131, "magnetic_order": "antiferromagnetic"}, "notes_on_the_results": {"notes": ["The remaining notes are on the crystal's structure and ground state.", "In its magnetic order, a distortion strains the crystal by up to 1.7%, which is averaged out in the structure that is given."]}, "run_times": {"this_property": ["Our DFT code, r²SCAN single point with Bader charges (8 atoms, 768 k-points, spin-polarised): 2.1 min on 4 vCPUs (AMD EPYC)."]}}